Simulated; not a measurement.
{"material": "amorphous SiO₂/largely crystalline HfO₂ with an oxide layer of 50% B and 50% V", "family": "dipole layers between amorphous silica and largely crystalline hafnia", "design": {"dopant": "B", "codopant": "V", "share": 50}, "added_cations_1e14_per_cm2": {"B": 3.63, "V": 3.63}, "method": "Learned potentials made this structure. NEP89 quenched the two films, and PET-MAD relaxed them, and then, with every mass set to 25 u, melted the middle of the stack at 5000 K, held it at 3200 K for 4.5 ps, cooled it to 1400 K in 9 ps and then to 100 K, and relaxed it. r²SCAN at 500 eV (PAW, Γ point, dipole correction) then relaxed it for up to 12 steps, towards 0.12 eV/Å. Atoms tagged 0 stayed where the potentials put them, and those tagged 2 moved as one body. The undoped stacks' and crystalline oxides' values were calculated beforehand in the DFT code, with the same PAW files. A threshold shift is the vacuum step of a blank, which is the same stack with a layer of HfO₂, less this stack's.", "check_against_measurements": "This method missed its check: for six elements, differences between mean shifts were 0.32 V off, where 0.25 was allowed and predicting no change gives 0.44. That supports a large change's direction, and not its size. The other quantities are unchecked. No measured shift was compared for B. No measured shift was compared for V.", "limits": "There is no silicon channel, gate metal or fixed charge, and the layer was put at the interface by hand. The potentials have no explicit long-range electrostatics. PET-MAD's energies favour large dipoles more than r²SCAN's do, so it probably exaggerates differences between layers. The slab's free faces can set its gap. The melt's height is fixed by an assumed volume for each oxide, which the added thickness mostly repeats.", "note": "This is one small glass. Its step scatters from glass to glass by 0.6 to 1.2 V, depending on the layer, so only the mean of many is a prediction. A state's shares are as the DFT code divides it among the atoms, and another division would give other shares.", "zero_of_the_shifts": "The blank only adds HfO₂ to HfO₂, which should shift nothing, yet its vacuum step lies 0.26 ± 0.05 V from that of the stack with no layer, for an unknown cause. So the zero of these shifts is unsure by about that much, and those from the blank were mostly more negative than the measured ones. This layer's mean shift is negative from the blank and positive from the stack with no layer, so the calculation doesn't show which way it moves a threshold.", "threshold_shift_of_all_cells_V": {"mean": -0.164, "standard_error": 0.074, "cells": 119, "mean_from_the_stack_with_no_layer": 0.111}, "r2SCAN": {"vacuum_step_hafnia_less_silica_eV": -1.311, "slab_gap_eV": 1.562, "highest_filled_state_shares": {"O": 0.96, "Si": 0.0, "Hf": 0.04, "B": 0.0, "V": 0.0}, "lowest_empty_state_shares": {"O": 0.22, "Si": 0.0, "Hf": 0.02, "B": 0.0, "V": 0.76}, "threshold_shift_V": -0.333, "largest_force_left_eV_per_angstrom": 0.117, "dopants": {"B": {"effective_coordination_number": 3.19, "oxygen_bond_angstrom": 1.391, "share_of_its_oxygens_on_Si": 0.15, "share_of_its_oxygens_on_Hf": 0.69}, "V": {"effective_coordination_number": 4.4, "oxygen_bond_angstrom": 1.774, "share_of_its_oxygens_on_Si": 0.12, "share_of_its_oxygens_on_Hf": 0.62}}, "Si_O_Si_bridges": 44, "oxygens_on_one_Si": 8, "O_O_bonds": 0}, "structure_from_the_learned_potentials": {"cell_angstrom": [10.5, 10.5, 30.0], "elements": "O O O O O O Si Si Si O O O Si O Si Si Si Si O O O O O Si O O O Si O O Si O O O Si O O O Si O O Si O O O O O Si Si O Si O O O O O Si O O Si O Si O Si Si Si O O Si O O O O Hf Hf O Hf Hf O O Hf O O O Hf O O O O O O O Hf O Hf O O O O O Hf Hf O O O Hf Hf Hf O Hf O Hf O O O Hf O Hf O O O O O Hf O O O O O Hf O O Hf O Hf O O O Hf O O Hf Hf O O O B O B O O O V O O O V O B O O O O V B O O V", "tags": "110011000000110100011000011101011011011011000001000010111000010101010111122221121222212121222121212221222112111121121212212111122212111111112212111111111111111111111111", "positions_angstrom": [[0.625, 5.598, 12.347], [2.744, 4.549, 13.533], [2.245, 6.961, 6.284], [9.739, 0.756, 5.497], [0.213, 1.318, 10.955], [6.941, 10.162, 10.664], [4.377, 3.445, 7.065], [8.325, 4.834, 6.845], [2.793, 5.748, 7.212], [3.972, 4.904, 6.433], [1.731, 2.239, 9.135], [9.006, 8.667, 5.825], [3.475, 9.523, 11.393], [1.942, 9.996, 11.818], [6.05, 4.673, 9.073], [7.945, 0.247, 11.849], [5.438, 9.182, 6.901], [8.047, 7.608, 6.622], [8.058, 1.578, 7.268], [2.096, 2.804, 11.797], [3.68, 8.101, 10.627], [2.16, 9.079, 8.034], [0.265, 2.458, 7.074], [9.608, 6.411, 8.856], [4.755, 3.789, 8.625], [6.979, 3.906, 10.171], [2.576, 7.097, 13.371], [0.377, 10.289, 11.351], [3.973, 8.956, 6.226], [8.727, 4.284, 12.132], [6.451, 1.424, 7.146], [6.35, 3.179, 12.686], [4.176, 1.239, 19.928], [10.213, 9.863, 7.704], [9.975, 4.982, 11.38], [0.169, 3.896, 10.398], [1.187, 9.284, 5.627], [5.423, 5.998, 9.849], [2.38, 2.964, 13.388], [9.506, 5.06, 7.958], [9.39, 6.144, 10.421], [2.246, 5.73, 12.55], [5.422, 9.258, 8.544], [1.712, 4.614, 7.684], [3.032, 2.526, 6.951], [6.487, 8.022, 6.495], [5.645, 2.652, 6.433], [3.894, 6.59, 10.042], [9.346, 2.083, 6.408], [3.34, 6.514, 8.525], [2.411, 8.58, 6.498], [6.914, 4.845, 7.692], [8.116, 1.805, 11.437], [8.411, 7.38, 8.231], [0.303, 9.289, 10.129], [9.428, 10.031, 12.082], [1.092, 2.589, 10.573], [0.404, 7.352, 8.628], [8.251, 6.157, 5.908], [1.647, 2.975, 7.706], [6.047, 0.08, 6.342], [2.627, 7.699, 14.87], [5.942, 1.275, 8.678], [7.515, 3.309, 11.593], [10.173, 9.781, 6.083], [5.684, 10.458, 9.629], [8.738, 3.546, 5.924], [4.296, 0.11, 10.488], [0.667, 8.96, 8.648], [3.622, 2.018, 13.708], [3.027, 5.707, 11.121], [1.137, 2.638, 14.405], [1.827, 2.19, 19.508], [2.066, 4.506, 22.971], [9.063, 4.5, 22.977], [0.314, 0.365, 22.679], [0.319, 7.09, 24.072], [7.476, 8.201, 20.408], [0.542, 7.292, 18.245], [7.317, 5.615, 22.692], [6.888, 10.016, 15.213], [7.317, 0.366, 22.686], [5.568, 5.946, 24.503], [0.298, 3.086, 22.488], [3.815, 1.837, 24.072], [0.256, 9.956, 18.896], [2.064, 0.697, 24.489], [7.65, 4.167, 16.971], [5.562, 3.134, 24.456], [2.012, 9.614, 20.844], [2.074, 8.39, 24.435], [3.833, 8.339, 22.483], [0.31, 1.838, 24.071], [2.081, 4.224, 20.87], [3.824, 7.092, 24.071], [2.205, 0.836, 17.107], [9.07, 8.387, 24.449], [4.94, 3.803, 18.617], [2.07, 5.95, 24.495], [2.057, 3.136, 24.438], [5.569, 9.752, 22.967], [0.303, 8.25, 20.297], [9.066, 0.692, 24.497], [3.818, 0.366, 22.677], [5.574, 8.388, 24.446], [5.483, 0.039, 18.918], [5.534, 2.16, 14.144], [5.568, 4.501, 22.979], [8.331, 9.554, 16.657], [2.121, 0.217, 19.118], [1.927, 7.119, 20.533], [6.053, 2.839, 17.149], [5.56, 0.691, 24.494], [9.082, 9.362, 20.901], [5.193, 4.532, 20.856], [7.313, 1.838, 24.079], [7.388, 5.458, 19.402], [9.065, 9.751, 22.97], [9.572, 1.752, 20.113], [9.072, 5.944, 24.501], [3.823, 3.087, 22.49], [5.736, 9.565, 20.706], [3.821, 5.614, 22.687], [9.044, 0.82, 18.541], [0.917, 4.753, 16.824], [4.594, 1.26, 17.313], [3.678, 9.341, 18.874], [9.056, 3.135, 24.454], [7.311, 3.085, 22.494], [2.067, 9.756, 22.963], [7.271, 0.065, 13.33], [0.315, 5.612, 22.686], [3.671, 7.952, 20.382], [6.855, 1.433, 15.689], [0.291, 3.226, 20.475], [9.119, 6.861, 20.436], [5.678, 9.094, 17.136], [6.999, 1.506, 18.463], [3.712, 3.126, 20.267], [9.242, 4.5, 20.795], [0.313, 8.337, 22.486], [7.321, 7.092, 24.078], [1.07, 2.776, 16.362], [7.323, 8.336, 22.488], [1.253, 7.3, 15.638], [6.07, 6.22, 17.348], [8.834, 5.54, 19.921], [4.95, 0.024, 14.761], [3.32, 1.651, 16.993], [4.272, 9.471, 12.799], [3.856, 7.143, 15.815], [3.03, 2.933, 16.678], [0.368, 6.393, 16.87], [2.911, 9.292, 14.754], [9.19, 6.337, 16.311], [5.371, 3.535, 15.443], [5.428, 5.534, 19.43], [3.949, 6.236, 19.056], [4.008, 9.796, 14.09], [9.991, 1.93, 17.241], [9.475, 5.278, 18.592], [7.557, 9.685, 18.875], [7.967, 7.609, 18.19], [8.083, 5.663, 17.561], [7.937, 8.879, 17.766], [6.41, 7.873, 15.049], [5.687, 7.069, 20.43], [5.468, 7.538, 16.384]]}, "structure_after_r2SCAN": {"cell_angstrom": [10.5, 10.5, 30.0], "elements": "O O O O O O Si Si Si O O O Si O Si Si Si Si O O O O O Si O O O Si O O Si O O O Si O O O Si O O Si O O O O O Si Si O Si O O O O O Si O O Si O Si O Si Si Si O O Si O O O O Hf Hf O Hf Hf O O Hf O O O Hf O O O O O O O Hf O Hf O O O O O Hf Hf O O O Hf Hf Hf O Hf O Hf O O O Hf O Hf O O O O O Hf O O O O O Hf O O Hf O Hf O O O Hf O O Hf Hf O O O B O B O O O V O O O V O B O O O O V B O O V", "tags": "110011000000110100011000011101011011011011000001000010111000010101010111122221121222212121222121212221222112111121121212212111122212111111112212111111111111111111111111", "positions_angstrom": [[0.686, 5.596, 12.376], [2.871, 4.57, 13.508], [2.245, 6.961, 6.284], [9.739, 0.756, 5.497], [0.341, 1.338, 11.095], [6.94, 10.172, 10.634], [4.377, 3.445, 7.065], [8.325, 4.834, 6.845], [2.793, 5.748, 7.212], [3.972, 4.904, 6.433], [1.731, 2.239, 9.135], [9.006, 8.667, 5.825], [3.506, 9.504, 11.408], [1.967, 9.916, 11.876], [6.05, 4.673, 9.073], [7.979, 0.308, 11.749], [5.438, 9.182, 6.901], [8.047, 7.608, 6.622], [8.058, 1.578, 7.268], [2.27, 2.821, 11.767], [3.728, 8.094, 10.631], [2.16, 9.079, 8.034], [0.265, 2.458, 7.074], [9.608, 6.411, 8.856], [4.755, 3.789, 8.625], [7.047, 3.938, 10.116], [2.667, 7.108, 13.342], [0.425, 10.283, 11.39], [3.973, 8.956, 6.226], [8.791, 4.271, 12.115], [6.451, 1.424, 7.146], [6.428, 3.129, 12.558], [4.527, 1.48, 19.815], [10.213, 9.863, 7.704], [10.049, 4.984, 11.391], [0.258, 3.892, 10.434], [1.187, 9.284, 5.627], [5.437, 5.995, 9.848], [2.564, 2.976, 13.358], [9.506, 5.06, 7.958], [9.449, 6.137, 10.427], [2.312, 5.737, 12.544], [5.422, 9.258, 8.544], [1.712, 4.614, 7.684], [3.032, 2.526, 6.951], [6.487, 8.022, 6.495], [5.645, 2.652, 6.433], [3.913, 6.589, 10.031], [9.346, 2.083, 6.408], [3.34, 6.514, 8.525], [2.411, 8.58, 6.498], [6.914, 4.845, 7.692], [8.224, 1.828, 11.25], [8.411, 7.38, 8.231], [0.35, 9.352, 10.119], [9.426, 10.041, 12.046], [1.191, 2.594, 10.607], [0.404, 7.352, 8.628], [8.251, 6.157, 5.908], [1.647, 2.975, 7.706], [6.047, 0.08, 6.342], [2.796, 7.676, 14.849], [5.942, 1.275, 8.678], [7.607, 3.314, 11.5], [10.173, 9.781, 6.083], [5.67, 10.461, 9.617], [8.738, 3.546, 5.924], [4.285, 0.11, 10.481], [0.667, 8.96, 8.648], [3.82, 2.046, 13.675], [3.037, 5.703, 11.09], [1.33, 2.648, 14.389], [2.2, 2.456, 19.346], [2.448, 4.828, 22.816], [9.445, 4.822, 22.822], [0.696, 0.686, 22.524], [0.701, 7.411, 23.917], [7.839, 8.458, 20.241], [0.899, 7.475, 18.248], [7.699, 5.937, 22.537], [7.075, 10.023, 15.106], [7.699, 0.688, 22.531], [5.95, 6.267, 24.348], [0.68, 3.408, 22.333], [4.197, 2.158, 23.917], [0.654, 10.168, 18.805], [2.446, 1.018, 24.334], [8.021, 4.268, 16.86], [5.945, 3.456, 24.301], [2.404, 9.888, 20.711], [2.456, 8.711, 24.28], [4.215, 8.66, 22.328], [0.692, 2.159, 23.916], [2.466, 4.505, 20.714], [4.206, 7.413, 23.916], [2.516, 1.027, 16.975], [9.452, 8.708, 24.294], [5.288, 4.014, 18.468], [2.452, 6.271, 24.34], [2.44, 3.458, 24.283], [5.952, 10.073, 22.812], [0.697, 8.497, 20.169], [9.448, 1.013, 24.342], [4.201, 0.688, 22.522], [5.956, 8.709, 24.292], [5.829, 0.29, 18.8], [5.745, 2.103, 14.06], [5.951, 4.822, 22.825], [8.586, 9.461, 16.333], [2.508, 0.473, 18.999], [2.333, 7.391, 20.451], [6.412, 2.979, 17.026], [5.943, 1.013, 24.34], [9.408, 9.715, 20.673], [5.575, 4.789, 20.688], [7.695, 2.159, 23.924], [7.781, 5.627, 19.276], [9.447, 10.072, 22.815], [9.971, 2.01, 20.2], [9.454, 6.266, 24.346], [4.205, 3.409, 22.336], [6.127, 9.829, 20.559], [4.203, 5.935, 22.532], [9.395, 0.974, 18.725], [1.252, 4.787, 16.952], [4.891, 1.441, 17.223], [4.043, 9.582, 18.744], [9.439, 3.456, 24.3], [7.693, 3.406, 22.339], [2.45, 10.077, 22.808], [7.272, 0.29, 13.229], [0.698, 5.934, 22.531], [4.062, 8.214, 20.253], [7.055, 1.398, 15.681], [0.676, 3.54, 20.3], [9.477, 7.141, 20.291], [5.92, 9.102, 16.96], [7.333, 1.732, 18.475], [4.087, 3.388, 20.132], [9.633, 4.798, 20.676], [0.695, 8.659, 22.331], [7.704, 7.413, 23.923], [1.353, 2.83, 16.345], [7.705, 8.657, 22.334], [1.502, 7.219, 15.692], [6.404, 6.257, 17.261], [9.214, 5.803, 19.776], [5.09, -0.005, 14.749], [3.641, 1.845, 16.841], [4.349, 9.482, 12.787], [4.112, 7.137, 15.693], [3.34, 3.106, 16.488], [0.628, 6.4, 17.001], [3.036, 9.276, 14.767], [9.497, 6.414, 16.245], [5.742, 3.569, 15.297], [5.769, 5.766, 19.228], [4.303, 6.498, 18.892], [4.123, 9.791, 14.091], [10.317, 2.029, 17.364], [9.865, 5.493, 18.471], [7.891, 9.854, 18.589], [8.265, 7.735, 18.065], [8.351, 5.798, 17.44], [8.26, 8.966, 17.535], [6.622, 7.849, 14.885], [6.073, 7.31, 20.24], [5.72, 7.554, 16.239]]}, "run_times": ["melt and quench of 2 cells with the learned potential PET-MAD, 64 runs (168 atoms): 3,073 to 8,856 s each on 4 vCPUs (AMD EPYC, Intel Xeon).", "r²SCAN relaxation, 128 runs (168 atoms): 133 to 904 s each on 16 vCPUs (AMD EPYC, Intel Xeon).", "HSE06 single point, 4 runs (168 atoms): 426 to 1,150 s each on 16 vCPUs (AMD EPYC, Intel Xeon)."]}